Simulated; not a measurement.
{"formula": "Ba2CoInO5", "space_group": "P2_1", "property": "orbital make-up of the electronic states", "method": {"name": "r²SCAN+U (U = 2.3 eV on Co), with Löwdin's projections of the states", "program": "our DFT code", "known_error": "In our tests on eleven compounds of Cr to Ni, VASP's U, which acts on other orbitals than our DFT code's, gave the d states 1 to 9 points more of the valence edge, in one made the lowest empty state another band's, and moved the d states' centre up by up to 0.4 eV and the anion's p down by up to 0.6 in the five where those were compared, while another choice of orbitals often changes a share by 10 to 60% of itself."}, "notes": ["Our DFT code projects the states on free atoms' orbitals, made orthogonal by Löwdin's method, and our own script averages over energy, so counts and shares are approximate.", "A shell's centre is the mean energy of the middle 80% of its filled states, over all its element's atoms, and its marks are the means around their 10% and 90% points. Its count includes its share of the bonds, so a formally empty shell has one too.", "What a shell has below the lowest energy that is counted, as in the 2s bands of N, O and F, is left out, so its count can be short.", "Energies are from the valence-band top, and states are counted down to −12 eV, or −17 for Ba 5p and In 5s. A shell may have gaps between its marks, so its centre is a mean and needn't be a level. Weight in a distant band can pull a mark far out, and the centre too.", "The U lowers the filled states of the shell that it acts on and raises the empty ones, so these figures depend on its size.", "The shares of the highest filled and the lowest empty state are means over any states that are degenerate with them. Those within 0.3 eV can differ, since a flatter band nearby can outweigh that state.", "The rest of the states lies in shells that aren't named, such as most elements' outer s, or in no orbital, as between the atoms. Most metals' empty p shells aren't projected on, so their neighbours' counts and shares take in part of that weight.", "The empty d shell of Ba is projected on for the shares, and not for the counts.", "The d shell of Ba is wide enough to take in part of the neighbours' states, so its weight in the filled states can be too high.", "These states are calculated without spin–orbit coupling, which would split Ba 5p and In 5p.", "The remaining notes are on the crystal's structure and ground state.", "In our tests on oxides, the gap in r²SCAN with a U missed measured ones by 0.5 eV on average, and was about as often too wide as too narrow.", "r²SCAN+U can choose the wrong magnetic order, or give one to a crystal that really has none.", "With a U, an order of the d orbitals can distort a crystal far more than it really does."], "caution": "The crystal's structure or ground state is in some doubt; see the notes after the results.", "structure": {"cell": {"a": 3.455, "b": 10.867, "c": 7.762, "beta": 102.8}, "sites": [["Ba", "2a", 0.1114, 0, 0.2306], ["Ba", "2a", 0.1374, 0.3656, 0.2706], ["Co", "2a", 0.4319, 0.2361, 0.896], ["In", "2a", 0.2123, 0.6589, 0.4162], ["O", "2a", 0.0563, 0.6568, 0.111], ["O", "2a", 0.2873, 0.0305, 0.583], ["O", "2a", 0.3266, 0.2898, 0.6458], ["O", "2a", 0.3484, 0.6785, 0.6932], ["O", "2a", 0.4927, 0.8819, 0.0026]], "relaxed_in": "r²SCAN+U (U = 2.3 eV on Co)", "starting_structure": "a calculated one from the Alexandria database"}, "values": {"filled_shells": {"Ba 5p": {"electrons_per_atom": 5.9, "centre_eV": -10.45, "lower_mark_eV": -11.2, "upper_mark_eV": -9.2}, "Co 3d": {"electrons_per_atom": 6.9, "centre_eV": -4.18, "lower_mark_eV": -6.0, "upper_mark_eV": -0.8}, "In 5s": {"electrons_per_atom": 0.7, "centre_eV": -4.3, "lower_mark_eV": -9.5, "upper_mark_eV": -2.9}, "In 5p": {"electrons_per_atom": 0.8, "centre_eV": -2.43, "lower_mark_eV": -5.4, "upper_mark_eV": -1.0}, "O 2p": {"electrons_per_atom": 5.2, "centre_eV": -1.61, "lower_mark_eV": -4.1, "upper_mark_eV": -0.3}}, "shares_within_0.3_eV_of_the_valence_band_top_percent": {"O 2p": 84, "Co 3d": 8, "Ba 5d": 2, "the rest": 5}, "shares_within_0.3_eV_of_the_conduction_band_bottom_percent": {"Co 3d": 70, "O 2p": 23, "Ba 5d": 3, "the rest": 4}, "shares_of_the_highest_filled_state_percent": {"O 2p": 83, "Co 3d": 11, "Ba 5d": 1, "the rest": 5}, "shares_of_the_lowest_empty_state_percent": {"Co 3d": 79, "O 2p": 15, "Ba 5d": 4, "the rest": 2}}, "ground_state": {"method": "r²SCAN+U", "program": "our DFT code", "energy_above_hull_meV_per_atom": 95, "magnetic_order": "antiferromagnetic"}, "notes_on_the_results": {"notes": ["The highest energy at which Ba 5p holds most of the states is −9.55 eV, and the next band begins 3.40 eV above that.", "The remaining notes are on the crystal's structure and ground state.", "The crystal's relaxation began in space group Cmc2_1 with 18 atoms in the primitive cell, and didn't keep that symmetry.", "The crystal lies 95 meV per atom above another structure of this formula, one from our own calculations in space group Imma.", "The electrons with a U may settle in several states, and this is the lowest that a search found in this cell."]}, "run_times": {"this_property": ["Our DFT code, r²SCAN+U single point with density of states, 2 runs (36 atoms, 48 k-points, 360-point k-mesh for the density of states, spin-polarised): 5.0 to 7.9 min each on 16 vCPUs (AMD EPYC).", "Of these, the runs added for the analysis of the shells (methods run: r²SCAN+U) used 2.1 vCPU-hours.", "Of these, the runs added for the analysis of the band edges (methods run: r²SCAN+U) used 79 vCPU-minutes.", "A calculation may also rest on runs that weren't added for it."]}}